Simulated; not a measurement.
{"material": "amorphous SiO₂/largely crystalline HfO₂ with an oxide layer of 75% Dy and 25% Ba", "family": "dipole layers between amorphous silica and largely crystalline hafnia", "design": {"dopant": "Dy", "codopant": "Ba", "share": 25}, "added_cations_1e14_per_cm2": {"Ba": 1.81, "Dy": 5.44}, "method": "Learned potentials made this structure. NEP89 quenched the two films, and PET-MAD relaxed them, and then, with every mass set to 25 u, melted the middle of the stack at 5000 K, held it at 3200 K for 4.5 ps, cooled it to 1400 K in 9 ps and then to 100 K, and relaxed it. r²SCAN in our DFT code at 500 eV (PAW, Γ point, dipole correction) then relaxed it for up to 12 steps, towards 0.12 eV/Å. Atoms tagged 0 stayed where the potentials put them, and those tagged 2 moved as one body. The undoped stacks' and crystalline oxides' values were calculated beforehand in our DFT code, with the same PAW files. A threshold shift is the vacuum step of a blank, which is the same stack with a layer of HfO₂, less this stack's. The learned potential is poor for open 4f shells, so it melted Y in place of Dy, and only the DFT relaxation tells the two apart. There Dy is trivalent, with its 4f electrons held in the core, so their levels are left out of the gap.", "check_against_measurements": "This method missed its check: for six elements, differences between mean shifts were 0.32 V off, where 0.25 was allowed and predicting no change gives 0.44. That supports a large change's direction, and not its size. The other quantities are unchecked. No measured shift was compared for Ba. Measured with Dy alone, in other stacks: about −0.25 V from a 1 nm cap, of which an unknown share reached the interface (Van Elshocht et al., Journal of Vacuum Science and Technology B 27, 209, 2009).", "limits": "There is no silicon channel, gate metal or fixed charge, and the layer was put at the interface by hand. The potentials have no explicit long-range electrostatics. PET-MAD's energies favour large dipoles more than r²SCAN's do, so it probably exaggerates differences between layers. The slab's free faces can set its gap. The melt's height is fixed by an assumed volume for each oxide, which the added thickness mostly repeats.", "note": "This is one small glass. Its step scatters from glass to glass by 0.6 to 1.2 V, depending on the layer, so only the mean of many is a prediction. A state's shares are as our DFT code divides it among the atoms, and another division would give other shares.", "caution": "Some of these results are doubtful; see the notes after them.", "zero_of_the_shifts": "The blank only adds HfO₂ to HfO₂, which should shift nothing, yet its vacuum step lies 0.26 ± 0.05 V from that of the stack with no layer, for an unknown cause. So the zero of these shifts is unsure by about that much, and those from the blank were mostly more negative than the measured ones.", "threshold_shift_of_all_cells_V": {"mean": -0.667, "standard_error": 0.075, "cells": 128, "mean_from_the_stack_with_no_layer": -0.402}, "r2SCAN": {"vacuum_step_hafnia_less_silica_eV": -1.724, "slab_gap_eV": 4.161, "highest_filled_state_shares": {"Si": 0.01, "O": 0.92, "Hf": 0.02, "Dy": 0.05, "Ba": 0.0}, "lowest_empty_state_shares": {"Si": 0.0, "O": 0.38, "Hf": 0.62, "Dy": 0.0, "Ba": 0.0}, "threshold_shift_V": 0.123, "largest_force_left_eV_per_angstrom": 0.118, "dopants": {"Ba": {"effective_coordination_number": 5.79, "oxygen_bond_angstrom": 2.765, "share_of_its_oxygens_on_Si": 0.58, "share_of_its_oxygens_on_Hf": 0.42}, "Dy": {"effective_coordination_number": 4.93, "oxygen_bond_angstrom": 2.225, "share_of_its_oxygens_on_Si": 0.69, "share_of_its_oxygens_on_Hf": 0.38}}, "Si_O_Si_bridges": 38, "oxygens_on_one_Si": 20, "O_O_bonds": 0}, "structure_from_the_learned_potentials": {"cell_angstrom": [10.5, 10.5, 29.0], "elements": "Si Si Si Si O Si O O O O O O O O Si O Si O O O O Si Si O Si O Si Si O Si O Si O O Si O O Si Si O Si O O O Si O Si O O O O O O O O Si O O O Si O O O O O O Si O O O Si O O O O Hf Hf Hf O O Hf O Hf O Hf O O Hf O O Hf Hf O O Hf Hf O O Hf Hf O O O O Hf O O Hf O Hf O O Hf O O O O O O O Hf O O O O Hf Hf O O O O O Hf Hf O O O O O O O O Hf Hf Dy O Ba O Dy O O O O Dy Dy O O O Dy Dy O O Ba", "tags": "1011010101001010100110011001000000101001000111001101111100101101010111101222222221111221111221211111112211122121212122121112112122111222121222221111111111111111111", "positions_angstrom": [[8.092, 10.212, 11.309], [0.029, 0.477, 6.134], [0.676, 4.452, 18.574], [1.84, 2.763, 9.464], [0.359, 4.674, 5.494], [8.737, 3.68, 11.525], [9.82, 3.483, 7.517], [9.068, 2.565, 12.792], [0.684, 6.24, 7.704], [9.576, 0.179, 11.943], [0.181, 1.954, 5.482], [3.672, 9.9, 7.786], [0.611, 6.445, 10.208], [10.15, 7.222, 5.506], [4.706, 3.783, 9.419], [7.643, 7.976, 5.583], [0.104, 5.536, 8.99], [6.54, 6.491, 7.382], [8.519, 3.264, 5.214], [5.118, 7.971, 9.075], [4.383, 1.286, 11.939], [5.299, 6.483, 8.393], [2.772, 0.63, 7.184], [0.57, 7.526, 15.192], [9.981, 1.197, 13.21], [7.267, 3.893, 7.436], [9.726, 9.904, 8.655], [1.553, 7.628, 13.845], [4.418, 3.445, 7.885], [9.18, 8.419, 6.01], [9.658, 9.838, 5.334], [4.358, 3.107, 6.315], [4.987, 6.878, 5.303], [2.139, 1.494, 8.412], [4.237, 4.01, 14.946], [1.559, 10.446, 6.342], [7.061, 0.993, 11.427], [0.732, 6.16, 6.074], [6.57, 6.749, 5.793], [3.287, 9.32, 10.508], [3.713, 6.039, 5.966], [9.44, 8.628, 7.629], [3.912, 6.239, 7.57], [5.681, 2.725, 10.114], [4.295, 9.408, 9.259], [1.62, 9.043, 13.083], [8.556, 4.02, 8.391], [9.779, 0.637, 7.578], [3.159, 4.27, 13.79], [7.424, 4.358, 12.177], [2.232, 6.563, 5.573], [1.362, 1.977, 10.772], [5.333, 5.294, 9.528], [1.082, 1.423, 13.215], [8.554, 3.293, 9.908], [0.05, 6.205, 11.714], [7.074, 5.351, 5.143], [8.817, 5.601, 8.714], [10.058, 4.636, 11.619], [9.993, 3.36, 5.905], [0.939, 4.082, 9.158], [3.23, 3.51, 10.114], [3.708, 4.437, 5.618], [0.572, 9.667, 9.419], [3.584, 1.677, 6.226], [5.784, 2.994, 17.832], [7.146, 3.866, 5.811], [3.034, 7.394, 14.492], [5.354, 0.098, 9.686], [8.467, 9.958, 9.741], [5.572, 1.254, 10.815], [5.812, 2.971, 5.581], [7.573, 2.932, 19.719], [0.688, 6.745, 23.804], [7.691, 6.744, 23.797], [4.191, 0.126, 22.327], [5.94, 2.79, 23.427], [7.69, 0.127, 22.328], [5.94, 4.261, 22.034], [9.443, 6.789, 21.842], [9.44, 2.79, 23.434], [7.611, 0.411, 20.192], [4.184, 9.532, 18.493], [5.622, 10.197, 15.395], [9.414, 6.987, 19.764], [5.942, 6.788, 21.841], [9.441, 4.261, 22.043], [4.229, 4.433, 18.496], [2.79, 5.858, 18.401], [8.806, 5.368, 14.106], [7.609, 9.625, 18.361], [7.691, 5.375, 22.324], [7.686, 3.938, 23.854], [0.628, 5.478, 19.962], [0.691, 5.377, 22.33], [5.655, 1.51, 16.212], [4.218, 2.898, 19.866], [5.935, 5.569, 18.263], [7.623, 3.782, 14.418], [2.538, 1.652, 19.647], [0.683, 0.906, 20.069], [1.944, 3.4, 18.729], [2.437, 1.541, 21.844], [2.439, 9.514, 22.043], [9.297, 1.719, 19.696], [9.074, 0.616, 18.107], [3.835, 4.724, 16.372], [0.688, 0.128, 22.33], [5.942, 1.538, 21.844], [5.951, 6.981, 19.735], [2.437, 6.792, 21.846], [5.875, 8.407, 18.197], [4.19, 5.376, 22.326], [8.798, 6.193, 18.068], [4.192, 6.742, 23.8], [4.202, 2.373, 15.205], [9.439, 9.512, 22.038], [4.191, 3.935, 23.852], [4.218, 0.339, 20.18], [5.941, 9.51, 22.037], [5.921, 1.781, 19.68], [5.925, 0.43, 18.082], [7.664, 5.645, 20.234], [0.69, 1.495, 23.805], [7.513, 7.605, 14.635], [7.68, 4.458, 18.3], [2.44, 2.789, 23.43], [9.533, 0.469, 14.562], [7.689, 9.186, 23.855], [0.687, 9.187, 23.855], [0.553, 8.104, 19.553], [4.371, 5.596, 20.248], [2.352, 7.22, 19.713], [2.439, 8.04, 23.431], [4.191, 9.184, 23.854], [0.69, 3.938, 23.857], [8.553, 8.92, 16.754], [7.69, 1.495, 23.804], [2.694, 8.352, 17.793], [4.19, 1.493, 23.799], [2.44, 4.262, 22.041], [9.44, 1.541, 21.848], [5.941, 8.038, 23.427], [9.439, 8.039, 23.428], [7.697, 9.716, 14.771], [5.757, 4.418, 14.48], [0.582, 10.124, 16.762], [7.994, 4.358, 16.343], [1.387, 10.203, 11.215], [7.379, 9.125, 12.306], [1.213, 6.392, 12.816], [7.225, 1.899, 15.165], [9.392, 7.265, 11.932], [2.718, 2.686, 12.459], [7.608, 6.675, 12.752], [2.914, 0.63, 17.982], [0.612, 5.252, 17.165], [4.112, 8.189, 20.021], [9.051, 6.553, 15.892], [2.341, 6.458, 16.382], [7.844, 8.237, 19.8], [9.806, 3.533, 18.757], [4.333, 9.3, 13.254]]}, "structure_after_r2SCAN": {"cell_angstrom": [10.5, 10.5, 29.0], "elements": "Si Si Si Si O Si O O O O O O O O Si O Si O O O O Si Si O Si O Si Si O Si O Si O O Si O O Si Si O Si O O O Si O Si O O O O O O O O Si O O O Si O O O O O O Si O O O Si O O O O Hf Hf Hf O O Hf O Hf O Hf O O Hf O O Hf Hf O O Hf Hf O O Hf Hf O O O O Hf O O Hf O Hf O O Hf O O O O O O O Hf O O O O Hf Hf O O O O O Hf Hf O O O O O O O O Hf Hf Dy O Ba O Dy O O O O Dy Dy O O O Dy Dy O O Ba", "tags": "1011010101001010100110011001000000101001000111001101111100101101010111101222222221111221111221211111112211122121212122121112112122111222121222221111111111111111111", "positions_angstrom": [[8.119, 10.278, 11.25], [0.029, 0.477, 6.134], [0.639, 4.542, 18.27], [1.868, 2.791, 9.465], [0.359, 4.674, 5.494], [8.723, 3.716, 11.435], [9.82, 3.483, 7.517], [9.085, 2.646, 12.717], [0.684, 6.24, 7.704], [9.608, 0.263, 11.849], [0.181, 1.954, 5.482], [3.672, 9.9, 7.786], [0.624, 6.508, 10.156], [10.15, 7.222, 5.506], [4.72, 3.793, 9.409], [7.643, 7.976, 5.583], [0.11, 5.541, 8.987], [6.54, 6.491, 7.382], [8.519, 3.264, 5.214], [5.14, 7.972, 9.074], [4.416, 1.247, 11.868], [5.299, 6.483, 8.393], [2.772, 0.63, 7.184], [0.548, 7.663, 15.032], [9.98, 1.266, 13.134], [7.267, 3.893, 7.436], [9.726, 9.904, 8.655], [1.522, 7.74, 13.686], [4.418, 3.445, 7.885], [9.18, 8.419, 6.01], [9.658, 9.838, 5.334], [4.358, 3.107, 6.315], [4.987, 6.878, 5.303], [2.139, 1.494, 8.412], [4.244, 4.176, 14.641], [1.559, 10.446, 6.342], [7.101, 1.062, 11.376], [0.732, 6.16, 6.074], [6.57, 6.749, 5.793], [3.318, 9.334, 10.467], [3.713, 6.039, 5.966], [9.44, 8.628, 7.629], [3.912, 6.239, 7.57], [5.708, 2.729, 10.064], [4.332, 9.413, 9.226], [1.592, 9.163, 12.967], [8.556, 4.02, 8.391], [9.779, 0.637, 7.578], [3.23, 4.506, 13.451], [7.382, 4.373, 12.04], [2.232, 6.563, 5.573], [1.41, 2.02, 10.789], [5.346, 5.3, 9.527], [1.066, 1.512, 13.239], [8.559, 3.247, 9.861], [-0.012, 6.289, 11.624], [7.074, 5.351, 5.143], [8.817, 5.601, 8.714], [9.993, 4.726, 11.478], [9.993, 3.36, 5.905], [0.961, 4.097, 9.151], [3.26, 3.519, 10.116], [3.708, 4.437, 5.618], [0.575, 9.66, 9.402], [3.584, 1.677, 6.226], [5.68, 3.051, 17.499], [7.146, 3.866, 5.811], [3.015, 7.469, 14.284], [5.413, 0.082, 9.648], [8.452, 9.98, 9.696], [5.607, 1.262, 10.757], [5.812, 2.971, 5.581], [7.524, 3.009, 19.388], [0.657, 6.848, 23.466], [7.66, 6.848, 23.459], [4.16, 0.229, 21.989], [5.909, 2.894, 23.089], [7.659, 0.231, 21.99], [5.909, 4.364, 21.697], [9.412, 6.893, 21.504], [9.408, 2.893, 23.096], [7.581, 0.506, 19.863], [4.178, 9.608, 18.144], [5.498, 10.244, 15.156], [9.399, 7.096, 19.447], [5.911, 6.892, 21.504], [9.41, 4.364, 21.705], [4.202, 4.514, 18.194], [2.724, 5.909, 18.138], [8.793, 5.443, 13.884], [7.59, 9.725, 18.071], [7.66, 5.479, 21.986], [7.655, 4.041, 23.517], [0.583, 5.574, 19.645], [0.66, 5.481, 21.992], [5.503, 1.582, 15.89], [4.175, 2.988, 19.562], [5.911, 5.646, 17.943], [7.625, 3.828, 14.222], [2.511, 1.732, 19.299], [0.661, 0.985, 19.73], [1.891, 3.473, 18.414], [2.406, 1.645, 21.507], [2.408, 9.617, 21.705], [9.272, 1.809, 19.366], [9.05, 0.709, 17.789], [3.786, 4.802, 16.083], [0.657, 0.231, 21.992], [5.911, 1.641, 21.506], [5.934, 7.072, 19.404], [2.406, 6.895, 21.508], [5.87, 8.487, 17.88], [4.159, 5.48, 21.988], [8.77, 6.275, 17.782], [4.161, 6.846, 23.462], [4.126, 2.512, 14.756], [9.408, 9.616, 21.7], [4.16, 4.039, 23.515], [4.188, 0.422, 19.835], [5.91, 9.613, 21.7], [5.876, 1.864, 19.344], [5.915, 0.512, 17.75], [7.632, 5.742, 19.913], [0.659, 1.599, 23.467], [7.411, 7.639, 14.452], [7.66, 4.549, 18.022], [2.409, 2.893, 23.092], [9.438, 0.531, 14.441], [7.658, 9.29, 23.517], [0.656, 9.291, 23.518], [0.529, 8.211, 19.21], [4.358, 5.699, 19.918], [2.333, 7.332, 19.39], [2.408, 8.144, 23.093], [4.16, 9.288, 23.516], [0.66, 4.041, 23.519], [8.531, 8.968, 16.494], [7.66, 1.598, 23.466], [2.684, 8.413, 17.479], [4.158, 1.597, 23.461], [2.409, 4.366, 21.703], [9.409, 1.644, 21.51], [5.91, 8.142, 23.089], [9.408, 8.142, 23.09], [7.606, 9.768, 14.571], [5.789, 4.561, 14.301], [0.562, 10.181, 16.436], [8.04, 4.388, 16.102], [1.444, 10.291, 11.121], [7.375, 9.2, 12.225], [1.132, 6.479, 12.735], [7.107, 1.948, 14.919], [9.327, 7.352, 11.806], [2.806, 2.65, 12.505], [7.536, 6.7, 12.582], [2.95, 0.745, 17.615], [0.562, 5.323, 16.854], [4.098, 8.289, 19.691], [9.05, 6.657, 15.644], [2.296, 6.521, 16.132], [7.829, 8.336, 19.5], [9.771, 3.63, 18.475], [4.419, 9.15, 12.979]]}, "notes_on_the_results": {"known_limit": "Where our DFT code holds a lanthanide's 4f shell in the core, it uses pslibrary's PAW files with an added f projector. That projector was set by agreement with VASP, so a repeat in VASP isn't wholly independent. "}, "run_times": ["melt and quench of 2 cells with the learned potential PET-MAD, 64 runs (163 atoms): 2,041 to 4,757 s each on 4 vCPUs (AMD EPYC, Intel Xeon).", "r²SCAN relaxation in our DFT code, 128 runs (163 atoms): 119 to 1,450 s each on 16 vCPUs (AMD EPYC, Intel Xeon).", "HSE06 single point in our DFT code, 4 runs (163 atoms): 458 to 1,595 s each on 16 vCPUs (AMD EPYC, Intel Xeon)."]}